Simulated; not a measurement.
{"material": "amorphous B₅₇Al₄₃ oxide", "family": "silicate glasses and oxynitrides", "design": {"base": "B", "second": "Al", "second_percent": 43, "third": null, "third_percent": 0, "fourth": null, "fourth_percent": 0, "nitrogen": 0}, "nominal_atomic_percent": {"Al": 17.2, "B": 22.8, "O": 60.0}, "method": "The learned potential PET-MAD-S 1.6 cooled 6 melts of about 100 atoms (starting temperature 3200 to 3700 K) at 87 to 100 K/ps, with its pressure corrected to DFT's, to 45% of their starting temperature, and then to 300 K in a few ps. r²SCAN+rVV10 then relaxed each glass's atoms and volume at 0 K. Springs kept the hot anions from pairing. So fast a quench leaves more disorder than a real glass has, and the composition may really crystallise or unmix. VASP then calculated the cells in r²SCAN+rVV10 at one k-point, without spin. A cell counts as relaxed if no force is over 0.15 eV/Å. A learned potential proposes how the ions follow a strain or a field, and directions in which it slides are pinned. That can leave one cell's modulus a fifth too high. The moduli are Voigt's averages, an upper bound. Neighbours are counted within 1.32 times the cation's usual distance to its three nearest anions, and their means are over the cations. The mean bond length averages each kind of bond's median. The formation energy is from the elements' crystals and molecules, whose runs had their own cutoff and k-meshes, with no correction. The electrons' responses are plain r²SCAN's. The spectrum is of independent electrons on a finer mesh, with the empty bands raised by HSE06's shift. Tauc's line is fitted where α is 30,000 to 200,000 per cm, and no gap is given where it ends well below the cells' lowest transitions. The index is at 633 nm, from ε∞ in a finite field, with that spectrum's dispersion.", "check_against_measurements": {"summary": "Against measurements on dense films and bulk glasses of oxides and oxynitrides, this method's mean error, and its root-mean-square error in a change, were: density 1% low and 5% (45 cases); Young's modulus 18% low and 21% (29 cases); index 1% high and 3% (34 cases); dielectric constant κ 3% low and 37% (76 cases); Tauc gap 13% low and 23% (31 cases, and 1 with no value). Over amorphous materials of all sorts, they were 1% high and 2% for 50 bond lengths, and 1% high and 13% for 53 coordination numbers. No formation energy or thermal conductivity was compared.", "properties": {"density": {"bar": "met", "least_change_taken_as_resolved": "12%"}, "Young's modulus": {"bar": "missed, with an error in a change of 21% (23% among films), against a bar of 11% and 64% for predicting no change", "least_change_taken_as_resolved": "26%"}, "refractive index": {"bar": "missed, with an error in a change of 4.1% among films, against a bar of 3.5% and 19% for predicting no change", "least_change_taken_as_resolved": "7%"}, "dielectric constant κ": {"bar": "missed, with an error in a change of 37% (45% among films), against a bar of 15% and 90% for predicting no change", "least_change_taken_as_resolved": "57%"}, "Tauc gap": {"bar": "missed, with an error in a change of 23%, against a bar of 9% and 39% for predicting no change", "least_change_taken_as_resolved": "26%"}, "mean bond length": {"bar": "missed, with an error in a change of 2.7% among films, against a bar of 2% and 22% for predicting no change", "least_change_taken_as_resolved": "4%"}, "mean coordination number": {"bar": "missed, with an error in a change of 13% (15% among films), against a bar of 10% and 69% for predicting no change", "least_change_taken_as_resolved": "17%"}}}, "density_g_per_cm3": {"mean": 2.465, "standard_error": 0.035, "cells": 6}, "youngs_modulus_gpa": {"mean": 82.033, "standard_error": 7.011, "cells": 5}, "refractive_index": {"mean": 1.568, "standard_error": 0.008, "cells": 4}, "static_dielectric_constant": {"mean": 5.722, "standard_error": 0.249, "cells": 4}, "tauc_gap_ev": {"mean": 7.099, "standard_error": 0.09, "cells": 4}, "mean_coordination": {"mean": 3.721, "standard_error": 0.045, "cells": 6}, "mean_bond_length_angstrom": {"mean": 1.603, "standard_error": 0.007, "cells": 6}, "formation_energy_ev_per_atom": {"mean": -2.797, "standard_error": 0.007, "cells": 6}, "reuss_lower_bound_on_youngs_modulus_gpa": 71.188, "neighbours": {"Al": {"O": {"number": 4.524, "median_distance_angstrom": 1.807}}, "B": {"O": {"number": 3.117, "median_distance_angstrom": 1.38}}, "O": {"Al": {"number": 1.294, "median_distance_angstrom": 1.807}, "B": {"number": 1.186, "median_distance_angstrom": 1.38}}}, "spectrum": {"note": "Near and below the gap it includes the defect states that so fast a quench leaves.", "photon_energy_ev": [6.1, 6.6, 7.1, 7.6, 8.1, 8.6, 9.1, 9.6, 10.1], "epsilon_2": [0.0, 0.004, 0.033, 0.105, 0.254, 0.51, 0.894, 1.413, 2.007]}, "notes_on_the_results": {"remarks": ["Cell 3 gave no elastic constants. They came out unstable, which this method's noise can cause.", "HSE06's highest filled and lowest empty levels at Γ, which may be a defect's, lie 6.61, 6.32, 6.38, 6.62 eV apart in the cells. It puts the six levels on each side of the gap 1.16 eV further apart, on average, than r²SCAN does.", "Tauc's line is fitted to the cells' mean r²SCAN spectrum of independent electrons, raised by that much, where α is 30,000 to 200,000 cm⁻¹. α first reaches 10,000 cm⁻¹ at 7.25 eV and 100,000 cm⁻¹ at 8.50 eV.", "The cells' own indices are 1.588, 1.554, 1.557, 1.575, and those cells' mean density is 2.488 g/cm³."]}, "run_times": ["melt and quench on the learned potential PET-MAD-S 1.6 (with VASP's single points, to correct its pressure), 6 runs (100 atoms): 2,994 to 6,622 s each on 4 vCPUs (AMD EPYC, Intel Xeon).", "r²SCAN+rVV10 relaxation in VASP, 6 runs (100 atoms): 191 to 1,300 s each on 16 vCPUs (AMD EPYC, Intel Xeon).", "r²SCAN response to a field in VASP, 4 runs (100 atoms): 450 to 1,286 s each on 16 vCPUs (AMD EPYC, Intel Xeon).", "r²SCAN+rVV10 force constants in VASP, 4 runs (100 atoms): 385 to 699 s each on 16 vCPUs (AMD EPYC, Intel Xeon).", "r²SCAN+rVV10 elastic constants in VASP, 5 runs (100 atoms): 540 to 715 s each on 16 vCPUs (AMD EPYC, Intel Xeon).", "HSE06 levels in VASP, 4 runs (100 atoms): 92 to 114 s each on 16 vCPUs (AMD EPYC, Intel Xeon).", "r²SCAN optical spectrum in VASP, 4 runs (100 atoms): 302 to 354 s each on 16 vCPUs (AMD EPYC, Intel Xeon).", "r²SCAN+rVV10 elastic constants in VASP, with no result: 636 s on 16 vCPUs (Intel Xeon)."]}